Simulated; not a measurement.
{"formula": "Cu2MgSiTe4", "space_group": "I-42m", "property": "orbital make-up of the electronic states", "method": {"name": "r²SCAN+rVV10, with Löwdin's projections of the states", "program": "our DFT code", "known_error": "In our tests on 61 crystals, our DFT code and VASP agreed within 0.05 eV on a centre and 1 point on a share nine times in ten, but another choice of orbitals often changes a share by 10 to 60% of itself, and typically moves a centre by 0.1 eV, or by 0.3 for an early metal's d and 0.7 for a metal's p."}, "notes": ["Our DFT code projects the states on free atoms' orbitals, made orthogonal by Löwdin's method, and our own script averages over energy, so counts and shares are approximate.", "A shell's centre is the mean energy of the middle 80% of its filled states, over all its element's atoms, and its marks are the means around their 10% and 90% points. Its count includes its share of the bonds, so a formally empty shell has one too.", "Energies are from the valence-band top, and states are counted down to −12 eV, or −17 for Si 3p, Te 5s and Te 5p. A shell may have gaps between its marks, so its centre is a mean and needn't be a level. Weight in a distant band can pull a mark far out, and the centre too.", "The shares of the highest filled and the lowest empty state are means over any states that are degenerate with them. Those within 0.3 eV can differ, since a flatter band nearby can outweigh that state.", "These states are calculated without spin–orbit coupling, which would split Te 5p.", "The remaining notes are on the crystal's structure and ground state.", "r²SCAN+rVV10 puts Cu's and Ag's filled d levels too high, so such a compound's gap is typically 0.6 to 1.1 eV too narrow, and can close.", "With spin–orbit coupling a gap in r²SCAN+rVV10 is usually too narrow, so it needn't be nearer the real one than the gap without."], "caution": "Some of these results are doubtful; see the notes after them.", "values": {"filled_shells": {"Cu 3d": {"electrons_per_atom": 9.8, "centre_eV": -2.2, "lower_mark_eV": -3.4, "upper_mark_eV": -1.0}, "Si 3p": {"electrons_per_atom": 2.5, "centre_eV": null, "lower_mark_eV": null, "upper_mark_eV": -2.0}, "Te 5s": {"electrons_per_atom": 1.8, "centre_eV": -11.67, "lower_mark_eV": -12.8, "upper_mark_eV": -7.5}, "Te 5p": {"electrons_per_atom": 4.7, "centre_eV": -3.21, "lower_mark_eV": -5.5, "upper_mark_eV": -0.8}}, "shares_within_0.3_eV_of_the_valence_band_top_percent": {"Te 5p": 61, "Cu 3d": 33, "Si 3p": 1, "Te 5s": 1, "the rest": 4}, "shares_within_0.3_eV_of_the_conduction_band_bottom_percent": {"Te 5p": 48, "Te 5s": 4, "Cu 3d": 4, "Si 3p": 1, "the rest": 42}, "shares_of_the_highest_filled_state_percent": {"Te 5p": 65, "Cu 3d": 32, "the rest": 3}, "shares_of_the_lowest_empty_state_percent": {"Te 5p": 44, "Te 5s": 6, "Cu 3d": 4, "the rest": 46}}, "structure": {"cell": {"a": 6.11, "c": 11.741}, "sites": [["Cu", "4d", 0, 0.5, 0.25], ["Mg", "2a", 0, 0, 0], ["Si", "2b", 0, 0, 0.5], ["Te", "8i", 0.232, 0.232, 0.3667]], "relaxed_in": "r²SCAN+rVV10", "starting_structure": "a calculated one, made by putting other elements into a structure from the Materials Project or the Crystallography Open Database and relaxing it with the learned potential PET-OMat"}, "ground_state": {"method": "r²SCAN+rVV10", "program": "our DFT code", "energy_above_hull_meV_per_atom": 25, "magnetic_order": "none"}, "notes_on_the_results": {"notes": ["Part of Si 3p lies far down, among the s bands, which pull its lower mark down to −11.7 eV, and can pull its centre too, which comes out at −5.36 eV, so neither is given as a value.", "The rest of the states lies in shells that aren't named, such as most elements' outer s, or in no orbital, as between the atoms. At the conduction-band bottom it is so large that the named shells are a poor description. Most metals' empty p shells aren't projected on, so their neighbours' counts and shares take in part of that weight."]}, "run_times": {"this_property": ["Our DFT code, r²SCAN+rVV10 single point with density of states (8 atoms, 5×5×5 k-mesh, 10×10×10 k-mesh for the density of states): 17 s on 16 vCPUs (AMD EPYC)."]}}